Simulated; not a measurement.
{"formula": "GeS", "space_group": "Fddd", "property": "refractive index and optical absorption", "method": {"name": "r²SCAN by independent particles, moved to HSE06's gap, without excitons, local fields, phonons or spin–orbit coupling", "program": "dft", "known_error": "In our tests on 54 crystals with direct gaps over 1.2 eV, it missed the refractive index measured below the gap by 3% on average, while Abbe numbers were about a quarter too high, and absorption near the edge was often only half the measured."}, "notes": ["The onsets share the error of HSE06's gap. In our tests on 150 semiconductors to which it gave 1 to 4 eV, HSE06 missed the measured gap by 0.3 eV on average, and was up to about 1 eV too narrow in ionic ones.", "Coordinates of k are in the reciprocal axes of the conventional cell."], "structure": {"origin_choice": 2, "cell": {"a": 7.25, "b": 8.664, "c": 10.967}, "sites": [["Ge", "16e", 0.3596, 0.125, 0.125], ["S", "16f", 0.125, 0.3263, 0.125]], "relaxed_in": "r²SCAN", "starting_structure": "a calculated one from the Alexandria database"}, "values": {"refractive_index_at_long_wavelengths": 3.7, "electronic_permittivity": 13.7, "refractive_index_at_589_nm": 4.67, "refractive_index_at_589_nm_by_polarisation": {"along a": 3.81, "along b": 3.84, "along c": 6.04}, "birefringence_at_long_wavelengths": 0.902, "birefringence_at_589_nm": 2.234, "abbe_number": null, "onset_of_direct_absorption_at_1_per_μm_eV": 1.44, "onset_above_band_gap_eV": 0.25, "onset_of_direct_absorption_at_10_per_μm_eV": 1.69, "direct_absorption_at_589_nm_per_μm": 22, "efficiency_of_an_ideal_solar_cell_0.5_μm_thick_by_direct_absorption_percent": 26.2}, "measured": ["Measured on GeS (Pnma): electronic permittivity 14.8 (along c).", "Measured on GeS (Pnma): refractive index 3.267 (at 589 nm).", "Measured on GeS (Pnma): refractive index 3.5 (single crystal, 298 K, zero-frequency limit, electronic part only).", "Measured on GeS (Pnma): refractive index 3.48 (at 589 nm)."], "ground_state": {"method": "r²SCAN", "program": "dft", "energy_above_hull_meV_per_atom": 139, "magnetic_order": "none"}, "notes_on_the_results": {"notes": ["Every transition is moved up by 0.33 eV, which makes the least direct gap 1.34 eV, as in HSE06. The band gap in HSE06 is 1.19 eV, and without phonons nothing is absorbed between the two.", "The transition across r²SCAN's least direct gap, at a point near k = (0, 0.87, 0), is weak: its Kane energy 2|p|²/m is 0.49 eV, as a mean over polarisations (0.00 along a, 0.00 along b and 1.5 along c). The first transition at that point whose mean Kane energy is 1 eV or more lies 0.57 eV higher.", "The polarisations' onsets lie close together: their spread, from where one reaches 1 per μm to where all do, is 0.05 eV.", "Up to 8 eV, the mean ε₂, smoothed by 0.1 eV, has peaks of 14 at 2.3 eV, 18 at 3.5 eV and 19 at 4.5 eV.", "Light of 589 nm lies above the direct gap, so the index there is the real part of a complex one, which we haven't tested and which can change fast with the wavelength. The mean index doesn't rise from 656 nm to 486, where it is 4.55 and 3.94, so it has no Abbe number.", "Sunlight (AM1.5G) offers 40.4 mA/cm² above the band gap of 1.19 eV, of which a film 500 nm thick on a mirror, with no reflection at its front, absorbs 31.9 by direct transitions. With only the radiative loss of a perfect absorber with that gap, a film's efficiency would be 26.2%.", "The remaining notes are on the crystal's structure and ground state.", "Another structure of this formula, a measured one (COD 2107064) in space group Pnma, whose strongest bonds, judged by their lengths, form layers, lies 95 meV per atom below the crystal.", "At its size, the gap in r²SCAN is typically 20 to 40% too narrow, by our tests, and can be under half the real one."]}, "run_times": {"this_property": ["HSE06 single point with band energies (8 atoms, 5×5×5 k-mesh, bands at 7 k-points): 24 s on 16 vCPUs (AMD EPYC).", "r²SCAN single point with independent-particle optics (8 atoms, 192 k-points, 48-point k-mesh for the optics, 74 bands, k·p interpolation between the k-points): 32 s on 4 vCPUs (AMD EPYC).", "r²SCAN single point with independent-particle optics (8 atoms, 192 k-points, 1 k-point for the optics, 13 empty bands): 14 s on 4 vCPUs (AMD EPYC).", "Together these used 9.5 vCPU-minutes."]}}